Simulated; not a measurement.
{"material": "amorphous B₀.₇Si₀.₃O₁.₆₅ on 4H-SiC", "family": "amorphous insulators on GaN and silicon carbide", "design": {"channel": "4H-SiC", "host": "B", "guest": "Si", "share": 0.3, "nitrogen": 0}, "what": "one periodic stack of amorphous B₀.₇Si₀.₃O₁.₆₅ and 4H-SiC(0001), with two interfaces", "formula": "B30C120H24O83Si133", "method": "Quenched from the melt with the learned potential PET-MAD, and partly relaxed in r²SCAN with the channel's inner planes held. The barriers use this stack's line-up, HSE06 edges for the channel, and dielectric-dependent PBE0 edges for the vibrating glass. The channel is two mirrored halves, whose backs are capped with hydrogen and face each other across a gap.", "check_against_measurements": {"summary": "Barriers for holes were compared with 18 photoemission values from three groups, mostly of simple oxides on GaN. A change of insulator within one group's values was 0.63 eV off, against 1.03 eV for predicting no change, but among the metal oxides alone it was hardly better than predicting no change. Barriers for electrons failed the same check (1.6 eV off, no better than no change), and oxynitrides, the interface's own dipole and the other properties are unchecked.", "properties": {"barrier for holes": {"bar": "missed, with an error in a change of 0.63 eV, where 0.5 was allowed and predicting no change gives 1.03", "least_change_taken_as_resolved": "0.65 eV"}}, "failed": {"barrier for electrons": "an error in a change of 1.63 eV, against a bar of 0.50 and 1.60 for predicting no change"}}, "known_limit": "Against 12 measured cases on GaN and SiC, ten of this method's conduction edges were within about 0.8 eV, as often high as low. MgO's was about 3 eV too low, and that of an oxide of Al and Ti 1.5 eV too high. So a change in the barrier for electrons between insulators was no better than predicting none.", "caveats": ["By our own rule, a cell is partly crystallised if its cations' strongest Bragg peak is over half a perfect crystal's. Glassy ones have 0.15 to 0.4 of it, and some lie between.", "The hybrid's gaps of these glasses can miss those of real films by about 2 eV either way. Silica's is 9.9 eV against a measured 8.9 (Afanas'ev and Stesmans, 2000), and MgO's barriers on GaN are 2.3 eV for holes and 0.1 for electrons, against a measured 1.2 and 2.8 (Supardan and colleagues, 2019)."], "quench_ps": 13.8, "partly_crystallised": false, "strongest_bragg_peak_of_the_cations": 0.253, "barriers_ev": {"electrons": 3.582, "holes": 3.489}, "r2scan_gap_at_one_k_point_ev": 3.122, "largest_force_left_ev_angstrom": 0.185, "structure_from_learned_potential": {"lattice_angstrom": [[9.228, 5.328, 0.0], [-9.228, 5.328, 0.0], [0.0, 0.0, 46.107]], "sites_fractional": [["Si", 0.0038, 0.5065, 0.5925], ["Si", 0.1646, 0.8294, 0.5929], ["Si", 0.0005, 0.9985, 0.5959], ["Si", 0.1688, 0.3421, 0.595], ["Si", 0.3348, 0.6639, 0.5917], ["Si", 0.3364, 0.1756, 0.5953], ["Si", 0.4979, 0.4973, 0.5933], ["Si", 0.6696, 0.8406, 0.5949], ["Si", 0.4931, 0.9955, 0.5971], ["Si", 0.6706, 0.3397, 0.595], ["Si", 0.8332, 0.6683, 0.5927], ["Si", 0.8311, 0.1637, 0.594], ["C", 0.1704, 0.6683, 0.5785], ["C", 0.3314, 0.003, 0.5827], ["C", 0.1658, 0.1702, 0.5827], ["C", 0.3341, 0.4984, 0.5788], ["C", 0.5008, 0.8357, 0.5812], ["C", 0.5034, 0.3346, 0.58], ["C", 0.6644, 0.6692, 0.5817], ["C", 0.8367, 0.001, 0.5803], ["C", 0.6629, 0.1657, 0.5827], ["C", 0.835, 0.5022, 0.5798], ["C", 0.0007, 0.8352, 0.5801], ["C", 0.9981, 0.3344, 0.5817], ["Si", 0.1672, 0.6669, 0.5387], ["Si", 0.3335, 0.001, 0.5405], ["Si", 0.1662, 0.1673, 0.5406], ["Si", 0.3333, 0.4991, 0.5389], ["Si", 0.5005, 0.8344, 0.54], ["Si", 0.5007, 0.3333, 0.5396], ["Si", 0.6659, 0.6674, 0.54], ["Si", 0.8343, 1.0, 0.5397], ["Si", 0.6652, 0.1661, 0.5406], ["Si", 0.8333, 0.5001, 0.5393], ["Si", 0.0001, 0.8341, 0.5395], ["Si", 0.9997, 0.3332, 0.54], ["C", 0.1667, 0.5, 0.5262], ["C", 0.3333, 0.8333, 0.5262], ["C", 0.1667, 1.0, 0.5262], ["C", 0.3333, 0.3333, 0.5262], ["C", 0.5, 0.6667, 0.5262], ["C", 0.5, 0.1667, 0.5262], ["C", 0.6667, 0.5, 0.5262], ["C", 0.8333, 0.8333, 0.5262], ["C", 0.6667, 1.0, 0.5262], ["C", 0.8333, 0.3333, 0.5262], ["C", 0.0, 0.6667, 0.5262], ["C", 0.0, 0.1667, 0.5262], ["Si", 0.1667, 0.5, 0.4851], ["Si", 0.3333, 0.8333, 0.4851], ["Si", 0.1667, 1.0, 0.4851], ["Si", 0.3333, 0.3333, 0.4851], ["Si", 0.5, 0.6667, 0.4851], ["Si", 0.5, 0.1667, 0.4851], ["Si", 0.6667, 0.5, 0.4851], ["Si", 0.8333, 0.8333, 0.4851], ["Si", 0.6667, 1.0, 0.4851], ["Si", 0.8333, 0.3333, 0.4851], ["Si", 0.0, 0.6667, 0.4851], ["Si", 0.0, 0.1667, 0.4851], ["C", 0.1667, 0.6667, 0.4715], ["C", 0.3333, 0.0, 0.4715], ["C", 0.1667, 0.1667, 0.4715], ["C", 0.3333, 0.5, 0.4715], ["C", 0.5, 0.8333, 0.4715], ["C", 0.5, 0.3333, 0.4715], ["C", 0.6667, 0.6667, 0.4715], ["C", 0.8333, 0.0, 0.4715], ["C", 0.6667, 0.1667, 0.4715], ["C", 0.8333, 0.5, 0.4715], ["C", 0.0, 0.8333, 0.4715], ["C", 0.0, 0.3333, 0.4715], ["Si", 0.1667, 0.6667, 0.4305], ["Si", 0.3333, 0.0, 0.4305], ["Si", 0.1667, 0.1667, 0.4305], ["Si", 0.3333, 0.5, 0.4305], ["Si", 0.5, 0.8333, 0.4305], ["Si", 0.5, 0.3333, 0.4305], ["Si", 0.6667, 0.6667, 0.4305], ["Si", 0.8333, 0.0, 0.4305], ["Si", 0.6667, 0.1667, 0.4305], ["Si", 0.8333, 0.5, 0.4305], ["Si", 0.0, 0.8333, 0.4305], ["Si", 0.0, 0.3333, 0.4305], ["C", 1.0, 0.5, 0.417], ["C", 0.1667, 0.8333, 0.417], ["C", 0.0, 0.0, 0.417], ["C", 0.1667, 0.3333, 0.417], ["C", 0.3333, 0.6667, 0.417], ["C", 0.3333, 0.1667, 0.417], ["C", 0.5, 0.5, 0.417], ["C", 0.6667, 0.8333, 0.417], ["C", 0.5, 1.0, 0.417], ["C", 0.6667, 0.3333, 0.417], ["C", 0.8333, 0.6667, 0.417], ["C", 0.8333, 0.1667, 0.417], ["Si", 1.0, 0.5, 0.3759], ["Si", 0.1667, 0.8333, 0.3759], ["Si", 0.0, 0.0, 0.3759], ["Si", 0.1667, 0.3333, 0.3759], ["Si", 0.3333, 0.6667, 0.3759], ["Si", 0.3333, 0.1667, 0.3759], ["Si", 0.5, 0.5, 0.3759], ["Si", 0.6667, 0.8333, 0.3759], ["Si", 0.5, 1.0, 0.3759], ["Si", 0.6667, 0.3333, 0.3759], ["Si", 0.8333, 0.6667, 0.3759], ["Si", 0.8333, 0.1667, 0.3759], ["C", 0.1667, 0.6667, 0.3622], ["C", 0.3333, 0.0, 0.3622], ["C", 0.1667, 0.1667, 0.3622], ["C", 0.3333, 0.5, 0.3622], ["C", 0.5, 0.8333, 0.3622], ["C", 0.5, 0.3333, 0.3622], ["C", 0.6667, 0.6667, 0.3622], ["C", 0.8333, 0.0, 0.3622], ["C", 0.6667, 0.1667, 0.3622], ["C", 0.8333, 0.5, 0.3622], ["C", 0.0, 0.8333, 0.3622], ["C", 0.0, 0.3333, 0.3622], ["H", 0.1667, 0.6667, 0.339], ["H", 0.3333, 0.0, 0.339], ["H", 0.1667, 0.1667, 0.339], ["H", 0.3333, 0.5, 0.339], ["H", 0.5, 0.8333, 0.339], ["H", 0.5, 0.3333, 0.339], ["H", 0.6667, 0.6667, 0.339], ["H", 0.8333, 0.0, 0.339], ["H", 0.6667, 0.1667, 0.339], ["H", 0.8333, 0.5, 0.339], ["H", 0.0, 0.8333, 0.339], ["H", 0.0, 0.3333, 0.339], ["Si", 0.9962, 0.4992, 0.0004], ["Si", 0.1635, 0.837, 0.0001], ["Si", 0.0024, 0.9985, 0.9997], ["Si", 0.1668, 0.344, 0.9977], ["Si", 0.3372, 0.6734, 0.0006], ["Si", 0.335, 0.1694, 0.9998], ["Si", 0.5006, 0.5021, 0.9996], ["Si", 0.6646, 0.8361, 0.0002], ["Si", 0.5002, 0.0023, 0.0026], ["Si", 0.6678, 0.3333, 0.0019], ["Si", 0.832, 0.6646, 0.9991], ["Si", 0.8336, 0.1684, 0.001], ["C", 0.1655, 0.6684, 0.0121], ["C", 0.3317, 0.002, 0.014], ["C", 0.1674, 0.1726, 0.0116], ["C", 0.3344, 0.5036, 0.0129], ["C", 0.5009, 0.8359, 0.0157], ["C", 0.5007, 0.3354, 0.0133], ["C", 0.6669, 0.6687, 0.0125], ["C", 0.8355, 0.0011, 0.0124], ["C", 0.6673, 0.1672, 0.0153], ["C", 0.8328, 0.5017, 0.0146], ["C", 0.9967, 0.8316, 0.0142], ["C", 0.0007, 0.3355, 0.014], ["Si", 0.1663, 0.667, 0.0542], ["Si", 0.3327, 0.0003, 0.0548], ["Si", 0.1667, 0.1682, 0.0538], ["Si", 0.3333, 0.5003, 0.0543], ["Si", 0.5002, 0.8334, 0.0555], ["Si", 0.5, 0.3337, 0.0546], ["Si", 0.6668, 0.667, 0.0542], ["Si", 0.8338, 0.0001, 0.0543], ["Si", 0.667, 0.1668, 0.0554], ["Si", 0.8335, 0.5007, 0.055], ["Si", 0.999, 0.8326, 0.0547], ["Si", 0.0005, 0.3337, 0.0547], ["C", 0.1667, 0.5, 0.0681], ["C", 0.3333, 0.8333, 0.0681], ["C", 0.1667, 1.0, 0.0681], ["C", 0.3333, 0.3333, 0.0681], ["C", 0.5, 0.6667, 0.0681], ["C", 0.5, 0.1667, 0.0681], ["C", 0.6667, 0.5, 0.0681], ["C", 0.8333, 0.8333, 0.0681], ["C", 0.6667, 1.0, 0.0681], ["C", 0.8333, 0.3333, 0.0681], ["C", 0.0, 0.6667, 0.0681], ["C", 0.0, 0.1667, 0.0681], ["Si", 0.1667, 0.5, 0.1092], ["Si", 0.3333, 0.8333, 0.1092], ["Si", 0.1667, 1.0, 0.1092], ["Si", 0.3333, 0.3333, 0.1092], ["Si", 0.5, 0.6667, 0.1092], ["Si", 0.5, 0.1667, 0.1092], ["Si", 0.6667, 0.5, 0.1092], ["Si", 0.8333, 0.8333, 0.1092], ["Si", 0.6667, 1.0, 0.1092], ["Si", 0.8333, 0.3333, 0.1092], ["Si", 0.0, 0.6667, 0.1092], ["Si", 0.0, 0.1667, 0.1092], ["C", 0.1667, 0.6667, 0.1229], ["C", 0.3333, 0.0, 0.1229], ["C", 0.1667, 0.1667, 0.1229], ["C", 0.3333, 0.5, 0.1229], ["C", 0.5, 0.8333, 0.1229], ["C", 0.5, 0.3333, 0.1229], ["C", 0.6667, 0.6667, 0.1229], ["C", 0.8333, 0.0, 0.1229], ["C", 0.6667, 0.1667, 0.1229], ["C", 0.8333, 0.5, 0.1229], ["C", 0.0, 0.8333, 0.1229], ["C", 0.0, 0.3333, 0.1229], ["Si", 0.1667, 0.6667, 0.1638], ["Si", 0.3333, 0.0, 0.1638], ["Si", 0.1667, 0.1667, 0.1638], ["Si", 0.3333, 0.5, 0.1638], ["Si", 0.5, 0.8333, 0.1638], ["Si", 0.5, 0.3333, 0.1638], ["Si", 0.6667, 0.6667, 0.1638], ["Si", 0.8333, 0.0, 0.1638], ["Si", 0.6667, 0.1667, 0.1638], ["Si", 0.8333, 0.5, 0.1638], ["Si", 0.0, 0.8333, 0.1638], ["Si", 0.0, 0.3333, 0.1638], ["C", 1.0, 0.5, 0.1774], ["C", 0.1667, 0.8333, 0.1774], ["C", 0.0, 0.0, 0.1774], ["C", 0.1667, 0.3333, 0.1774], ["C", 0.3333, 0.6667, 0.1774], ["C", 0.3333, 0.1667, 0.1774], ["C", 0.5, 0.5, 0.1774], ["C", 0.6667, 0.8333, 0.1774], ["C", 0.5, 1.0, 0.1774], ["C", 0.6667, 0.3333, 0.1774], ["C", 0.8333, 0.6667, 0.1774], ["C", 0.8333, 0.1667, 0.1774], ["Si", 1.0, 0.5, 0.2184], ["Si", 0.1667, 0.8333, 0.2184], ["Si", 0.0, 0.0, 0.2184], ["Si", 0.1667, 0.3333, 0.2184], ["Si", 0.3333, 0.6667, 0.2184], ["Si", 0.3333, 0.1667, 0.2184], ["Si", 0.5, 0.5, 0.2184], ["Si", 0.6667, 0.8333, 0.2184], ["Si", 0.5, 1.0, 0.2184], ["Si", 0.6667, 0.3333, 0.2184], ["Si", 0.8333, 0.6667, 0.2184], ["Si", 0.8333, 0.1667, 0.2184], ["C", 0.1667, 0.6667, 0.2321], ["C", 0.3333, 0.0, 0.2321], ["C", 0.1667, 0.1667, 0.2321], ["C", 0.3333, 0.5, 0.2321], ["C", 0.5, 0.8333, 0.2321], ["C", 0.5, 0.3333, 0.2321], ["C", 0.6667, 0.6667, 0.2321], ["C", 0.8333, 0.0, 0.2321], ["C", 0.6667, 0.1667, 0.2321], ["C", 0.8333, 0.5, 0.2321], ["C", 0.0, 0.8333, 0.2321], ["C", 0.0, 0.3333, 0.2321], ["H", 0.1667, 0.6667, 0.2553], ["H", 0.3333, 0.0, 0.2553], ["H", 0.1667, 0.1667, 0.2553], ["H", 0.3333, 0.5, 0.2553], ["H", 0.5, 0.8333, 0.2553], ["H", 0.5, 0.3333, 0.2553], ["H", 0.6667, 0.6667, 0.2553], ["H", 0.8333, 0.0, 0.2553], ["H", 0.6667, 0.1667, 0.2553], ["H", 0.8333, 0.5, 0.2553], ["H", 0.0, 0.8333, 0.2553], ["H", 0.0, 0.3333, 0.2553], ["O", 0.7915, 0.5291, 0.9172], ["O", 0.4964, 0.3815, 0.7189], ["B", 0.8073, 0.6401, 0.9343], ["O", 0.3256, 0.795, 0.6687], ["B", 0.6974, 0.5095, 0.7773], ["O", 0.83, 0.6492, 0.9638], ["O", 0.5564, 0.4496, 0.7871], ["B", 0.5237, 0.8029, 0.8966], ["O", 0.0711, 0.3083, 0.9095], ["O", 0.2009, 0.52, 0.7537], ["Si", 0.0531, 0.4148, 0.771], ["O", 0.0856, 0.0611, 0.679], ["O", 0.921, 0.9073, 0.8718], ["B", 0.379, 0.3428, 0.7015], ["Si", 0.9296, 0.5454, 0.8066], ["B", 0.2455, 0.5186, 0.6426], ["O", 0.7226, 0.5158, 0.6729], ["O", 0.1641, 0.4345, 0.8582], ["O", 0.5586, 0.6237, 0.829], ["B", 0.5058, 0.6538, 0.7457], ["O", 0.9956, 0.9855, 0.6314], ["B", 0.9202, 0.9037, 0.8421], ["O", 0.0448, 0.9867, 0.827], ["O", 0.797, 0.8133, 0.8273], ["O", 0.3589, 0.4577, 0.922], ["O", 0.5009, 0.991, 0.9673], ["O", 0.6643, 0.8499, 0.8901], ["B", 0.9924, 0.1375, 0.7588], ["O", 0.0104, 0.0735, 0.7349], ["O", 0.4466, 0.1287, 0.809], ["O", 0.0165, 0.9825, 0.9646], ["O", 0.3369, 0.1655, 0.9646], ["O", 0.2233, 0.105, 0.7918], ["O", 0.4801, 0.4729, 0.6285], ["B", 0.257, 0.6684, 0.6838], ["O", 0.4955, 0.8689, 0.9193], ["O", 0.835, 0.67, 0.6273], ["O", 0.4831, 0.3317, 0.9284], ["O", 0.8896, 0.824, 0.673], ["O", 0.7076, 0.6493, 0.8679], ["B", 0.064, 0.6663, 0.641], ["O", 0.2043, 0.6557, 0.7115], ["B", 0.7608, 0.0071, 0.6438], ["B", 0.6679, 0.3842, 0.6591], ["O", 0.348, 0.2101, 0.6305], ["O", 0.0051, 0.6608, 0.6675], ["O", 0.1688, 0.3783, 0.9626], ["B", 0.4792, 0.0577, 0.83], ["O", 0.2211, 0.0315, 0.8764], ["Si", 0.0513, 0.2832, 0.8745], ["O", 0.9699, 0.4737, 0.9651], ["B", 0.0934, 0.9271, 0.9507], ["O", 0.2898, 0.6497, 0.8229], ["B", 0.2706, 0.6185, 0.7322], ["B", 0.2093, 0.1323, 0.8599], ["O", 0.9875, 0.0795, 0.7856], ["B", 0.229, 0.0158, 0.9052], ["Si", 0.7685, 0.2779, 0.8516], ["B", 0.4482, 0.4314, 0.9385], ["O", 0.6165, 0.1281, 0.8428], ["O", 0.6055, 0.6286, 0.7325], ["B", 0.6182, 0.1613, 0.6827], ["O", 0.36, 0.7015, 0.9655], ["B", 0.7769, 0.408, 0.9037], ["O", 0.408, 0.6973, 0.8824], ["Si", 0.8262, 0.3267, 0.9531], ["O", 0.7347, 0.3698, 0.8759], ["B", 0.2665, 0.6596, 0.8905], ["Si", 0.082, 0.1618, 0.7049], ["Si", 0.1994, 0.4364, 0.9285], ["Si", 0.2171, 0.4754, 0.8249], ["B", 0.9887, 0.9563, 0.6611], ["O", 0.8324, 0.1865, 0.9656], ["O", 0.5192, 0.0172, 0.6828], ["O", 0.7835, 0.0178, 0.6729], ["Si", 0.8576, 0.6679, 0.6618], ["O", 0.146, 0.7991, 0.6279], ["O", 0.9673, 0.5023, 0.775], ["O", 0.3287, 0.6412, 0.6265], ["O", 0.195, 0.7069, 0.8728], ["O", 0.8186, 0.1384, 0.6292], ["O", 0.9739, 0.2561, 0.756], ["B", 0.328, 0.1445, 0.8129], ["O", 0.983, 0.229, 0.6941], ["O", 0.1512, 0.8531, 0.9649], ["O", 0.2265, 0.5377, 0.671], ["O", 0.364, 0.0826, 0.9184], ["O", 0.2037, 0.5816, 0.9154], ["O", 0.022, 0.5349, 0.6276], ["O", 0.7581, 0.2133, 0.6915], ["O", 0.3116, 0.1976, 0.8387], ["O", 0.6834, 0.3252, 0.9668], ["O", 0.5815, 0.2598, 0.6739], ["O", 0.1067, 0.9426, 0.9215], ["Si", 0.7767, 0.7896, 0.8891], ["O", 0.1827, 0.3805, 0.6302], ["B", 0.083, 0.0554, 0.8004], ["O", 0.7122, 0.4933, 0.7483], ["B", 0.6893, 0.6928, 0.8409], ["O", 0.8868, 0.2327, 0.8637], ["O", 0.8065, 0.5844, 0.7969], ["O", 0.6429, 0.8434, 0.965], ["O", 0.3691, 0.9157, 0.8365], ["O", 0.0777, 0.3874, 0.8046], ["B", 0.4363, 0.9273, 0.661], ["B", 0.6041, 0.4987, 0.7325], ["B", 0.4023, 0.344, 0.6438], ["O", 0.2448, 0.2843, 0.7137], ["O", 0.6855, 0.8739, 0.6303], ["O", 0.0693, 0.6855, 0.8226], ["O", 0.812, 0.3183, 0.9188], ["O", 0.3241, 0.4277, 0.8104], ["O", 0.4907, 0.6503, 0.7751], ["O", 0.8457, 0.3989, 0.8263], ["B", 0.8425, 0.154, 0.6863], ["O", 0.4178, 0.681, 0.7288], ["O", 0.3915, 0.3585, 0.6723], ["Si", 0.2322, 0.7489, 0.8383], ["O", 0.5018, 0.5018, 0.9643], ["B", 0.4005, 0.1919, 0.9374], ["Si", 0.5011, 0.8508, 0.9532], ["Si", 0.4853, 0.5402, 0.7998], ["O", 0.473, 0.975, 0.6323], ["O", 0.1162, 0.1802, 0.8674], ["O", 0.8025, 0.7534, 0.9217], ["O", 0.6865, 0.3674, 0.63]]}, "structure_after_r2scan": {"lattice_angstrom": [[9.228, 5.328, 0.0], [-9.228, 5.328, 0.0], [0.0, 0.0, 46.107]], "sites_fractional": [["Si", 0.0038, 0.5047, 0.5927], ["Si", 0.1647, 0.8277, 0.5931], ["Si", 0.9996, 0.9958, 0.5955], ["Si", 0.1685, 0.3399, 0.595], ["Si", 0.3342, 0.662, 0.5917], ["Si", 0.3361, 0.1726, 0.5949], ["Si", 0.4973, 0.4952, 0.5934], ["Si", 0.6691, 0.8386, 0.5947], ["Si", 0.4932, 0.994, 0.5967], ["Si", 0.67, 0.337, 0.5946], ["Si", 0.8331, 0.6657, 0.5928], ["Si", 0.8306, 0.1622, 0.5939], ["C", 0.1702, 0.6668, 0.5786], ["C", 0.3312, 0.0008, 0.5825], ["C", 0.1654, 0.1681, 0.5827], ["C", 0.3341, 0.497, 0.5788], ["C", 0.5003, 0.8337, 0.5812], ["C", 0.5032, 0.3331, 0.5799], ["C", 0.6646, 0.6674, 0.5819], ["C", 0.8364, 0.9997, 0.5802], ["C", 0.6629, 0.1641, 0.5825], ["C", 0.8348, 0.5001, 0.5798], ["C", 0.0005, 0.8328, 0.5802], ["C", 0.998, 0.3327, 0.5818], ["Si", 0.1672, 0.6667, 0.5388], ["Si", 0.3332, 0.0004, 0.5404], ["Si", 0.1661, 0.167, 0.5406], ["Si", 0.3333, 0.4989, 0.539], ["Si", 0.5003, 0.8339, 0.54], ["Si", 0.5007, 0.3331, 0.5396], ["Si", 0.6658, 0.667, 0.5401], ["Si", 0.8342, 0.9997, 0.5397], ["Si", 0.6652, 0.1658, 0.5405], ["Si", 0.8335, 0.4997, 0.5394], ["Si", 0.0001, 0.8336, 0.5396], ["Si", 0.9996, 0.333, 0.5401], ["C", 0.1667, 0.5, 0.5262], ["C", 0.3333, 0.8333, 0.5262], ["C", 0.1667, 1.0, 0.5262], ["C", 0.3333, 0.3333, 0.5262], ["C", 0.5, 0.6667, 0.5262], ["C", 0.5, 0.1667, 0.5262], ["C", 0.6667, 0.5, 0.5262], ["C", 0.8333, 0.8333, 0.5262], ["C", 0.6667, 1.0, 0.5262], ["C", 0.8333, 0.3333, 0.5262], ["C", 0.0, 0.6667, 0.5262], ["C", 0.0, 0.1667, 0.5262], ["Si", 0.1667, 0.5, 0.4851], ["Si", 0.3333, 0.8333, 0.4851], ["Si", 0.1667, 1.0, 0.4851], ["Si", 0.3333, 0.3333, 0.4851], ["Si", 0.5, 0.6667, 0.4851], ["Si", 0.5, 0.1667, 0.4851], ["Si", 0.6667, 0.5, 0.4851], ["Si", 0.8333, 0.8333, 0.4851], ["Si", 0.6667, 1.0, 0.4851], ["Si", 0.8333, 0.3333, 0.4851], ["Si", 0.0, 0.6667, 0.4851], ["Si", 0.0, 0.1667, 0.4851], ["C", 0.1667, 0.6667, 0.4715], ["C", 0.3333, 0.0, 0.4715], ["C", 0.1667, 0.1667, 0.4715], ["C", 0.3333, 0.5, 0.4715], ["C", 0.5, 0.8333, 0.4715], ["C", 0.5, 0.3333, 0.4715], ["C", 0.6667, 0.6667, 0.4715], ["C", 0.8333, 0.0, 0.4715], ["C", 0.6667, 0.1667, 0.4715], ["C", 0.8333, 0.5, 0.4715], ["C", 0.0, 0.8333, 0.4715], ["C", 0.0, 0.3333, 0.4715], ["Si", 0.1667, 0.6667, 0.4305], ["Si", 0.3333, 0.0, 0.4305], ["Si", 0.1667, 0.1667, 0.4305], ["Si", 0.3333, 0.5, 0.4305], ["Si", 0.5, 0.8333, 0.4305], ["Si", 0.5, 0.3333, 0.4305], ["Si", 0.6667, 0.6667, 0.4305], ["Si", 0.8333, 0.0, 0.4305], ["Si", 0.6667, 0.1667, 0.4305], ["Si", 0.8333, 0.5, 0.4305], ["Si", 0.0, 0.8333, 0.4305], ["Si", 0.0, 0.3333, 0.4305], ["C", 1.0, 0.5, 0.417], ["C", 0.1667, 0.8333, 0.417], ["C", 0.0, 0.0, 0.417], ["C", 0.1667, 0.3333, 0.417], ["C", 0.3333, 0.6667, 0.417], ["C", 0.3333, 0.1667, 0.417], ["C", 0.5, 0.5, 0.417], ["C", 0.6667, 0.8333, 0.417], ["C", 0.5, 1.0, 0.417], ["C", 0.6667, 0.3333, 0.417], ["C", 0.8333, 0.6667, 0.417], ["C", 0.8333, 0.1667, 0.417], ["Si", 1.0, 0.5, 0.3759], ["Si", 0.1667, 0.8333, 0.3759], ["Si", 0.0, 0.0, 0.3759], ["Si", 0.1667, 0.3333, 0.3759], ["Si", 0.3333, 0.6667, 0.3759], ["Si", 0.3333, 0.1667, 0.3759], ["Si", 0.5, 0.5, 0.3759], ["Si", 0.6667, 0.8333, 0.3759], ["Si", 0.5, 1.0, 0.3759], ["Si", 0.6667, 0.3333, 0.3759], ["Si", 0.8333, 0.6667, 0.3759], ["Si", 0.8333, 0.1667, 0.3759], ["C", 0.1667, 0.6667, 0.3622], ["C", 0.3333, 0.0, 0.3622], ["C", 0.1667, 0.1667, 0.3622], ["C", 0.3333, 0.5, 0.3622], ["C", 0.5, 0.8333, 0.3622], ["C", 0.5, 0.3333, 0.3622], ["C", 0.6667, 0.6667, 0.3622], ["C", 0.8333, 0.0, 0.3622], ["C", 0.6667, 0.1667, 0.3622], ["C", 0.8333, 0.5, 0.3622], ["C", 0.0, 0.8333, 0.3622], ["C", 0.0, 0.3333, 0.3622], ["H", 0.1667, 0.6667, 0.339], ["H", 0.3333, 0.0, 0.339], ["H", 0.1667, 0.1667, 0.339], ["H", 0.3333, 0.5, 0.339], ["H", 0.5, 0.8333, 0.339], ["H", 0.5, 0.3333, 0.339], ["H", 0.6667, 0.6667, 0.339], ["H", 0.8333, 0.0, 0.339], ["H", 0.6667, 0.1667, 0.339], ["H", 0.8333, 0.5, 0.339], ["H", 0.0, 0.8333, 0.339], ["H", 0.0, 0.3333, 0.339], ["Si", 0.9959, 0.4965, 0.0001], ["Si", 0.1634, 0.8353, 0.0002], ["Si", 0.0018, 0.9968, 0.9998], ["Si", 0.1664, 0.3411, 0.9977], ["Si", 0.3367, 0.6717, 0.0004], ["Si", 0.3347, 0.1673, 0.9997], ["Si", 0.5006, 0.5002, 0.9991], ["Si", 0.6646, 0.8346, 0.0001], ["Si", 0.4999, 0.0008, 0.0025], ["Si", 0.6681, 0.3314, 0.0019], ["Si", 0.8326, 0.6617, 0.9996], ["Si", 0.8334, 0.1663, 0.0011], ["C", 0.1651, 0.6666, 0.0119], ["C", 0.3317, 0.0006, 0.014], ["C", 0.1674, 0.1707, 0.0116], ["C", 0.3344, 0.502, 0.0126], ["C", 0.5005, 0.8343, 0.0156], ["C", 0.5006, 0.3338, 0.0131], ["C", 0.667, 0.667, 0.0122], ["C", 0.8352, 0.9994, 0.0125], ["C", 0.6668, 0.1652, 0.0153], ["C", 0.833, 0.4993, 0.0148], ["C", 0.9966, 0.8299, 0.0143], ["C", 0.001, 0.3335, 0.014], ["Si", 0.166, 0.6665, 0.054], ["Si", 0.3327, 0.0, 0.0548], ["Si", 0.1667, 0.168, 0.0537], ["Si", 0.3334, 0.5001, 0.0541], ["Si", 0.5001, 0.8332, 0.0554], ["Si", 0.5, 0.3334, 0.0544], ["Si", 0.6667, 0.6667, 0.054], ["Si", 0.8337, 0.9998, 0.0542], ["Si", 0.6668, 0.1663, 0.0554], ["Si", 0.8335, 0.5001, 0.055], ["Si", 0.9989, 0.8322, 0.0547], ["Si", 0.0005, 0.3334, 0.0546], ["C", 0.1667, 0.5, 0.0681], ["C", 0.3333, 0.8333, 0.0681], ["C", 0.1667, 1.0, 0.0681], ["C", 0.3333, 0.3333, 0.0681], ["C", 0.5, 0.6667, 0.0681], ["C", 0.5, 0.1667, 0.0681], ["C", 0.6667, 0.5, 0.0681], ["C", 0.8333, 0.8333, 0.0681], ["C", 0.6667, 1.0, 0.0681], ["C", 0.8333, 0.3333, 0.0681], ["C", 0.0, 0.6667, 0.0681], ["C", 0.0, 0.1667, 0.0681], ["Si", 0.1667, 0.5, 0.1092], ["Si", 0.3333, 0.8333, 0.1092], ["Si", 0.1667, 1.0, 0.1092], ["Si", 0.3333, 0.3333, 0.1092], ["Si", 0.5, 0.6667, 0.1092], ["Si", 0.5, 0.1667, 0.1092], ["Si", 0.6667, 0.5, 0.1092], ["Si", 0.8333, 0.8333, 0.1092], ["Si", 0.6667, 1.0, 0.1092], ["Si", 0.8333, 0.3333, 0.1092], ["Si", 0.0, 0.6667, 0.1092], ["Si", 0.0, 0.1667, 0.1092], ["C", 0.1667, 0.6667, 0.1229], ["C", 0.3333, 0.0, 0.1229], ["C", 0.1667, 0.1667, 0.1229], ["C", 0.3333, 0.5, 0.1229], ["C", 0.5, 0.8333, 0.1229], ["C", 0.5, 0.3333, 0.1229], ["C", 0.6667, 0.6667, 0.1229], ["C", 0.8333, 0.0, 0.1229], ["C", 0.6667, 0.1667, 0.1229], ["C", 0.8333, 0.5, 0.1229], ["C", 0.0, 0.8333, 0.1229], ["C", 0.0, 0.3333, 0.1229], ["Si", 0.1667, 0.6667, 0.1638], ["Si", 0.3333, 0.0, 0.1638], ["Si", 0.1667, 0.1667, 0.1638], ["Si", 0.3333, 0.5, 0.1638], ["Si", 0.5, 0.8333, 0.1638], ["Si", 0.5, 0.3333, 0.1638], ["Si", 0.6667, 0.6667, 0.1638], ["Si", 0.8333, 0.0, 0.1638], ["Si", 0.6667, 0.1667, 0.1638], ["Si", 0.8333, 0.5, 0.1638], ["Si", 0.0, 0.8333, 0.1638], ["Si", 0.0, 0.3333, 0.1638], ["C", 1.0, 0.5, 0.1774], ["C", 0.1667, 0.8333, 0.1774], ["C", 0.0, 0.0, 0.1774], ["C", 0.1667, 0.3333, 0.1774], ["C", 0.3333, 0.6667, 0.1774], ["C", 0.3333, 0.1667, 0.1774], ["C", 0.5, 0.5, 0.1774], ["C", 0.6667, 0.8333, 0.1774], ["C", 0.5, 1.0, 0.1774], ["C", 0.6667, 0.3333, 0.1774], ["C", 0.8333, 0.6667, 0.1774], ["C", 0.8333, 0.1667, 0.1774], ["Si", 1.0, 0.5, 0.2184], ["Si", 0.1667, 0.8333, 0.2184], ["Si", 0.0, 0.0, 0.2184], ["Si", 0.1667, 0.3333, 0.2184], ["Si", 0.3333, 0.6667, 0.2184], ["Si", 0.3333, 0.1667, 0.2184], ["Si", 0.5, 0.5, 0.2184], ["Si", 0.6667, 0.8333, 0.2184], ["Si", 0.5, 1.0, 0.2184], ["Si", 0.6667, 0.3333, 0.2184], ["Si", 0.8333, 0.6667, 0.2184], ["Si", 0.8333, 0.1667, 0.2184], ["C", 0.1667, 0.6667, 0.2321], ["C", 0.3333, 0.0, 0.2321], ["C", 0.1667, 0.1667, 0.2321], ["C", 0.3333, 0.5, 0.2321], ["C", 0.5, 0.8333, 0.2321], ["C", 0.5, 0.3333, 0.2321], ["C", 0.6667, 0.6667, 0.2321], ["C", 0.8333, 0.0, 0.2321], ["C", 0.6667, 0.1667, 0.2321], ["C", 0.8333, 0.5, 0.2321], ["C", 0.0, 0.8333, 0.2321], ["C", 0.0, 0.3333, 0.2321], ["H", 0.1667, 0.6667, 0.2553], ["H", 0.3333, 0.0, 0.2553], ["H", 0.1667, 0.1667, 0.2553], ["H", 0.3333, 0.5, 0.2553], ["H", 0.5, 0.8333, 0.2553], ["H", 0.5, 0.3333, 0.2553], ["H", 0.6667, 0.6667, 0.2553], ["H", 0.8333, 0.0, 0.2553], ["H", 0.6667, 0.1667, 0.2553], ["H", 0.8333, 0.5, 0.2553], ["H", 0.0, 0.8333, 0.2553], ["H", 0.0, 0.3333, 0.2553], ["O", 0.8059, 0.5295, 0.9165], ["O", 0.5117, 0.3724, 0.7168], ["B", 0.8135, 0.6326, 0.9353], ["O", 0.3365, 0.7918, 0.6685], ["B", 0.715, 0.508, 0.7748], ["O", 0.8344, 0.6368, 0.9647], ["O", 0.5831, 0.4084, 0.7875], ["B", 0.5333, 0.8041, 0.8971], ["O", 0.0693, 0.3023, 0.9085], ["O", 0.1761, 0.4681, 0.7463], ["Si", 0.0437, 0.3677, 0.7679], ["O", 0.0939, 0.0431, 0.6776], ["O", 0.8979, 0.8315, 0.87], ["B", 0.3867, 0.3228, 0.7011], ["Si", 0.9341, 0.5125, 0.803], ["B", 0.2504, 0.5149, 0.6428], ["O", 0.7251, 0.5062, 0.6727], ["O", 0.1694, 0.3754, 0.8545], ["O", 0.5203, 0.482, 0.8384], ["B", 0.4899, 0.6329, 0.7603], ["O", 0.9897, 0.9777, 0.6309], ["B", 0.8704, 0.8034, 0.841], ["O", 0.9782, 0.8732, 0.8217], ["O", 0.735, 0.6987, 0.8326], ["O", 0.3538, 0.4347, 0.9216], ["O", 0.5002, 0.9895, 0.9671], ["O", 0.6761, 0.8533, 0.8915], ["B", 0.9831, 0.085, 0.7581], ["O", 0.0169, 0.0364, 0.7335], ["O", 0.4087, 0.1063, 0.8192], ["O", 0.0156, 0.9805, 0.9647], ["O", 0.335, 0.1611, 0.9643], ["O", 0.1826, 0.0062, 0.7927], ["O", 0.4777, 0.4678, 0.6286], ["B", 0.287, 0.6686, 0.6849], ["O", 0.499, 0.8681, 0.9191], ["O", 0.8353, 0.6617, 0.6274], ["O", 0.4927, 0.3259, 0.9293], ["O", 0.8843, 0.8141, 0.6724], ["O", 0.6467, 0.6018, 0.8802], ["B", 0.0679, 0.6644, 0.6413], ["O", 0.2732, 0.6727, 0.7139], ["B", 0.7681, 0.0046, 0.6433], ["B", 0.6722, 0.3749, 0.659], ["O", 0.3494, 0.2044, 0.6301], ["O", 0.0084, 0.6583, 0.6678], ["O", 0.1675, 0.372, 0.9623], ["B", 0.4653, 0.0309, 0.8323], ["O", 0.2248, 0.0189, 0.8764], ["Si", 0.0392, 0.2528, 0.8745], ["O", 0.9695, 0.4682, 0.9649], ["B", 0.0936, 0.9264, 0.9511], ["O", 0.3039, 0.6049, 0.8229], ["B", 0.2787, 0.6062, 0.7385], ["B", 0.1641, 0.088, 0.862], ["O", 0.9623, 0.0121, 0.7836], ["B", 0.2321, 0.0088, 0.9058], ["Si", 0.7611, 0.2626, 0.8512], ["B", 0.4511, 0.4225, 0.9385], ["O", 0.608, 0.1113, 0.8429], ["O", 0.5195, 0.5788, 0.7358], ["B", 0.6391, 0.1542, 0.6819], ["O", 0.3605, 0.7011, 0.9653], ["B", 0.7811, 0.4032, 0.9032], ["O", 0.4219, 0.6946, 0.8826], ["Si", 0.8256, 0.3215, 0.9531], ["O", 0.7379, 0.3647, 0.8752], ["B", 0.2766, 0.645, 0.8893], ["Si", 0.0927, 0.1361, 0.705], ["Si", 0.1991, 0.4239, 0.9281], ["Si", 0.2222, 0.4285, 0.8215], ["B", 0.9868, 0.9445, 0.6602], ["O", 0.8315, 0.1818, 0.9657], ["O", 0.5432, 0.009, 0.6812], ["O", 0.806, 0.0157, 0.6718], ["Si", 0.858, 0.6594, 0.6618], ["O", 0.1479, 0.7971, 0.6282], ["O", 0.9498, 0.4468, 0.7718], ["O", 0.3285, 0.6374, 0.6265], ["O", 0.1973, 0.6697, 0.8691], ["O", 0.8178, 0.1357, 0.6292], ["O", 0.9628, 0.2025, 0.7566], ["B", 0.2711, 0.081, 0.8153], ["O", 0.0008, 0.2145, 0.6962], ["O", 0.1507, 0.8514, 0.965], ["O", 0.2422, 0.5351, 0.6718], ["O", 0.3672, 0.077, 0.9184], ["O", 0.2149, 0.5735, 0.9147], ["O", 0.0245, 0.5328, 0.6279], ["O", 0.7796, 0.209, 0.6908], ["O", 0.2115, 0.1354, 0.8347], ["O", 0.6845, 0.3217, 0.9669], ["O", 0.5962, 0.2493, 0.6742], ["O", 0.1092, 0.9435, 0.9218], ["Si", 0.7611, 0.7632, 0.892], ["O", 0.1834, 0.377, 0.6304], ["B", 0.0379, 0.9618, 0.7985], ["O", 0.7135, 0.5332, 0.746], ["B", 0.6348, 0.594, 0.851], ["O", 0.8806, 0.2206, 0.8635], ["O", 0.8362, 0.5798, 0.7916], ["O", 0.6428, 0.8428, 0.965], ["O", 0.376, 0.8788, 0.8335], ["O", 0.08, 0.3588, 0.8018], ["B", 0.4476, 0.9231, 0.6604], ["B", 0.5826, 0.4935, 0.7329], ["B", 0.4037, 0.3374, 0.6435], ["O", 0.2565, 0.2498, 0.7146], ["O", 0.6854, 0.8718, 0.6302], ["O", 0.0853, 0.644, 0.8174], ["O", 0.8078, 0.3092, 0.9187], ["O", 0.3222, 0.3814, 0.8029], ["O", 0.5438, 0.6284, 0.7869], ["O", 0.8372, 0.376, 0.8245], ["B", 0.8631, 0.1479, 0.6863], ["O", 0.3956, 0.6827, 0.7567], ["O", 0.394, 0.347, 0.6722], ["Si", 0.2433, 0.7086, 0.8348], ["O", 0.5024, 0.4995, 0.9637], ["B", 0.4038, 0.1863, 0.9378], ["Si", 0.5015, 0.8502, 0.9532], ["Si", 0.4965, 0.4761, 0.8037], ["O", 0.4719, 0.9726, 0.6319], ["O", 0.0627, 0.1144, 0.8741], ["O", 0.8034, 0.7467, 0.9246], ["O", 0.6836, 0.3599, 0.6297]]}, "definitions": "The barrier for holes is the channel's valence edge less the insulator's, and that for electrons is the insulator's conduction edge less the channel's. By our own rule, the glass's valence edge passes over one filled level for every 20 anions, which in oxides usually puts it 0.2 to 0.7 eV under the highest, and with nitrogen can put it further. Its conduction edge passes over up to as many empty levels that are spread over fewer than ten atoms.", "run_times": ["r²SCAN and HSE06 on the channel's crystal (8 atoms): 8 s on 16 vCPUs (Intel Xeon).", "melt, quench and vibrations of the glass with PET-MAD, 6 runs (122 atoms): 3,796 to 4,009 s each on 4 vCPUs (AMD EPYC).", "r²SCAN relaxation of the glass in the DFT code, 6 runs (122 atoms): 417 to 1,192 s each on 16 vCPUs (AMD EPYC, Intel Xeon).", "levels of the glass in the DFT code, once with HSE06 and twice with dielectric-dependent PBE0, 6 runs (122 atoms): 204 to 392 s each on 16 vCPUs (AMD EPYC).", "melt and quench of the insulator on the channel with PET-MAD, 10 runs (294 atoms): 834 to 2,207 s each on 16 vCPUs (AMD EPYC, Intel Xeon).", "r²SCAN relaxation of the stack in the DFT code, 10 runs (390 atoms): 211 to 672 s each on 16 vCPUs (AMD EPYC, Intel Xeon)."]}